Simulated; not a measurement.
{"formula": "MgHgSe2", "space_group": "Pmn2_1", "property": "spin–orbit splittings at the band edges", "method": {"name": "r²SCAN with spin–orbit coupling", "program": "dft", "known_error": "In our tests on 11 semiconductors with no atom heavier than tellurium, r²SCAN's split-off energies were typically 5% under the measured ones (in Carrier and Wei, arXiv:cond-mat/0403409), while its gaps are usually too narrow, and its spin splittings have had only one test against measurement (Sakano et al., arXiv:1205.3005)."}, "notes": ["The bands, and so the gap, were made self-consistent with spin–orbit coupling, with no atom moved.", "The remaining notes are on the crystal's structure and ground state.", "Without spin–orbit coupling, a narrow gap in r²SCAN+rVV10 of a compound of Sb, Te, Hg or Tl can be too wide as well as too narrow."], "caution": "Some of these results are doubtful; see the notes after them.", "structure": {"cell": {"a": 4.292, "b": 7.333, "c": 6.979}, "sites": [["Mg", "2a", 0, 0.0803, 0], ["Hg", "2a", 0, 0.4085, 0.4966], ["Se", "2a", 0, 0.0663, 0.3677], ["Se", "2a", 0, 0.4105, 0.8789]], "relaxed_in": "r²SCAN+rVV10", "starting_structure": "a calculated one from the Alexandria database"}, "values": {"r²SCAN_gap_without_the_coupling_eV": 0.88, "r²SCAN_gap_with_the_coupling_eV": 0.84, "valence_top_at": "Γ", "conduction_bottom_at": "Γ", "valence_spin_splitting_meV": 0, "valence_spin_splitting_coefficient_α_eV_Å": 0.32, "conduction_spin_splitting_meV": 0, "conduction_spin_splitting_coefficient_α_eV_Å": 0.17}, "ground_state": {"method": "r²SCAN+rVV10", "program": "dft", "energy_above_hull_meV_per_atom": 35, "magnetic_order": "none"}, "notes_on_the_results": {"notes": ["Without the coupling, the valence edge at Γ has three levels within 319 meV. With it, the second pair of levels there lies 239 meV lower than the first, and the third 477 meV lower. The closest fit to one threefold level has a split-off energy of 286 meV. That doesn't count as a value, since levels so far apart may be unrelated, and fit by chance.", "Without the coupling, the conduction edge isn't a threefold level that lies clear of the other bands, so it gets no split-off energy.", "Spins at the valence edge: the band's two branches lie within 1 meV of each other. Near Γ they part by 2αk, with a linear coefficient α of 0.32 eV Å along [1 0 0], 0.10 along [0 1 0], and next to nothing at right angles to both. The spins keep mostly to one axis, along [0 1 0]. Their component along it makes up 92% of their squared length, with each direction of k weighted by its splitting squared. Rashba's pattern makes up 77% of the spins' squared length, with the same weights.", "Spins at the conduction edge: the band's two branches lie within 1 meV of each other. Near Γ they part by 2αk, with a linear coefficient α of 0.17 eV Å along [0 1 0], 0.11 along [1 0 0], and next to nothing at right angles to both. The spins turn the opposite way to k as k goes round the point, in Dresselhaus's pattern. Their component along any one axis makes up at most 72% of their squared length, with each direction of k weighted by its splitting squared. Rashba's pattern makes up 5% of the spins' squared length, with the same weights."]}, "run_times": {"this_property": ["r²SCAN single point, 2 runs (8 atoms): 12 s (54 k-points) and 18 s (168 k-points) on 4 vCPUs (AMD EPYC).", "r²SCAN single point with band energies (8 atoms, 108 k-points, bands at 135 k-points): 16 s on 16 vCPUs (AMD EPYC).", "r²SCAN single point with band energies (8 atoms, 108 k-points, bands at 4 k-points): 14 s on 4 vCPUs (AMD EPYC).", "r²SCAN+SOC single point with band energies (8 atoms, 72 k-points, with a search for the band edges over many further k-points): 43 s on 16 vCPUs (AMD EPYC).", "Together these used 19 vCPU-minutes."]}}